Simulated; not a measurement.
{"formula": "SrCu2Al2", "space_group": "P4/nmm", "property": "relaxed structure and formation energy", "method": {"name": "r²SCAN", "program": "dft", "known_error": "On alloys and other crystals with few anions or none in our tests, it missed measured formation enthalpies by 0.05 eV per atom and volumes by 1.5% on average. Its competing phases and elements may have used any of our builds. Put on one zero, their energies agreed within 0.13 meV per atom in nine of ten, but about one magnetic run in fifty ended in another state."}, "notes": ["A learned potential took the relaxation's first steps, and DFT finished it. No distortion of lower symmetry was looked for, except any that an order of spins or orbitals brings, so the crystal may be unstable against one.", "The hull is built from a list of measured and predicted phases of these elements, in the same method. Most of those were relaxed by a learned potential and then loosely by DFT, which in a few left the potential's cell as it was.", "In our tests the cohesive energies of 22 transition metals missed by 0.4 eV per atom on average, and a compound carries its elements' errors in proportion.", "The states at the Fermi level are averaged over about 0.1 eV.", "A label such as Cu1 counts that element's sites, in the structure's order.", "The formation energy is relative to fcc Sr (ferromagnetic in r²SCAN, unlike the real metal; the moments lower that metal by about 8 meV per Sr atom), fcc Cu and fcc Al."], "structure": {"origin_choice": 2, "cell": {"a": 4.307, "c": 10.355}, "sites": [["Sr", "2c", 0.25, 0.25, 0.2464], ["Cu", "2a", 0.75, 0.25, 0], ["Cu", "2c", 0.25, 0.25, 0.6307], ["Al", "2b", 0.75, 0.25, 0.5], ["Al", "2c", 0.25, 0.25, 0.8845]], "relaxed_in": "r²SCAN", "before_relaxation": {"source": "a calculated one from the Alexandria database", "space_group": "P4/nmm", "origin_choice": 2, "cell": {"a": 4.306, "c": 10.544}, "sites": [["Sr", "2c", 0.25, 0.25, 0.247], ["Cu", "2a", 0.75, 0.25, 0], ["Cu", "2c", 0.25, 0.25, 0.6319], ["Al", "2b", 0.75, 0.25, 0.5], ["Al", "2c", 0.25, 0.25, 0.8819]]}}, "values": {"formation_energy_eV_per_atom": -0.229, "energy_above_hull_meV_per_atom": 83, "cohesive_energy_eV_per_atom": 3.58, "band_gap_eV": 0.0, "states_at_fermi_level_per_eV_per_atom": 0.49, "unenhanced_sommerfeld_coefficient_mJ_per_K2_per_mol_of_atoms": 1.16, "density_g_per_cm3": 4.64, "volume_Å3_per_atom": 19.21, "magnetic_order": "none", "dimensions_of_bonding": 3, "is_polar": false, "nearest_neighbours_Å": {"Cu–Al": 2.46, "Sr–Cu": 3.3}, "neighbours": {"Sr": "8 Cu (4 at 3.30 and 4 at 3.34 Å) and 8 Al (4 at 3.33 and 4 at 3.40 Å)", "Cu1": "4 Al at 2.46 Å, 4 Cu at 3.05 Å and 4 Sr at 3.34 Å", "Cu2": "5 Al (4 at 2.54 and 1 at 2.63 Å) and 4 Sr at 3.30 Å", "Al1": "4 Cu at 2.54 Å, 4 Al at 3.05 Å and 4 Sr at 3.40 Å [distorted cuboctahedron]", "Al2": "5 Cu (4 at 2.46 and 1 at 2.63 Å) and 4 Sr at 3.33 Å"}, "lowest_mixture_of_other_formulas": [{"formula": "SrCuAl2", "space_group": "Cmcm", "share_of_atoms": 0.4, "formation_energy_eV_per_atom": -0.327, "structure_is_by_analogy": true}, {"formula": "SrCu2Al", "space_group": "R-3m", "share_of_atoms": 0.32, "formation_energy_eV_per_atom": -0.258, "structure_is_by_analogy": true}, {"formula": "SrCu7Al6", "space_group": "Cmcm", "share_of_atoms": 0.28, "formation_energy_eV_per_atom": -0.351, "structure_is_by_analogy": true}], "energy_above_that_mixture_meV_per_atom": 83}, "notes_on_the_results": {"notes": ["Another structure of this formula, one from OQMD in space group I4/mmm, lies 14 meV per atom below the crystal. That structure has a formation energy of −0.243 eV per atom and 19.2 Å³ per atom, and is listed with 5 atoms in its primitive cell. On its own mesh of k-points, that structure's gap is zero in r²SCAN.", "The relaxed crystal is itself among the listed phases, one built by analogy with a form of SrAu₂Al₂.", "No lower state came from starting with parallel spins. The first, coarse run had moments, which died in the relaxation."]}, "run_times": {"relaxation_and_ground_state": ["The learned potential PET-MAD, first guess at the structure, which DFT may not use (10 atoms): 10 s on 4 vCPUs (Intel Xeon).", "r²SCAN single point, 5 runs (10 atoms): from 6 s (192 k-points, light settings) to 29 s (486 k-points) on 4 vCPUs, summing to 98 s.", "r²SCAN relaxation (10 atoms, 196 k-points, spin-polarised, 5 steps): 14 s on 16 vCPUs (Intel Xeon).", "r²SCAN single point with band energies (10 atoms, 256 k-points, bands at 126 k-points): 10 s on 16 vCPUs (Intel Xeon).", "Together these used 14 vCPU-minutes."]}}